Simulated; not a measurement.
{"formula": "TaNb4V", "space_group": "P-3m1", "property": "Bader charges", "method": {"name": "r²SCAN, with Bader's analysis of the density", "program": "our DFT code", "known_error": "In our tests on over 100 crystals, our DFT code's and VASP's mean charges of an element differed by 0.01 e in the median, and by about 0.3 e at most, in perchlorates, where our DFT code's match a calculation with all the electrons."}, "notes": ["Sites are numbered by element in the order of the structure's list, and are given only where an element's atoms differ by 0.05 e or more.", "A Bader charge is not an oxidation state: in a salt it's usually smaller, and in an alloy it also counts how the atoms share the space.", "Our own script averages the atoms' charges, and gives any maximum of the density on a bond between two like atoms of a non-metal or metalloid to those atoms.", "Electrons between the atoms, as in an electride, count as an atom's unless the density has a maximum there.", "The values leave out spin–orbit coupling.", "The remaining notes are on the crystal's structure and ground state.", "r²SCAN can give a metal moments that are too large, or that the real one lacks, and can choose the wrong order."], "structure": {"cell": {"a": 4.621, "c": 5.672}, "sites": [["Ta", "1a", 0, 0, 0], ["Nb", "2d", "1/3", "2/3", 0.1769], ["Nb", "2d", "1/3", "2/3", 0.6718], ["V", "1b", 0, 0, 0.5]], "relaxed_in": "r²SCAN", "starting_structure": "a calculated one from the Alexandria database"}, "values": {"mean_charges_e": {"Ta": -0.2, "Nb": -0.02, "V": 0.3}, "charges_of_unlike_sites_e": {"Nb1": -0.07, "Nb2": 0.02}, "mean_basin_volumes_Å3": {"Ta": 19.5, "Nb": 17.9, "V": 13.8}}, "ground_state": {"method": "r²SCAN", "program": "our DFT code", "energy_above_hull_meV_per_atom": 53, "magnetic_order": "ferromagnetic"}, "run_times": {"this_property": ["Our DFT code, r²SCAN single point with Bader charges (6 atoms, 972 k-points, spin-polarised): 47 s on 4 vCPUs (AMD EPYC)."]}}